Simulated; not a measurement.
{"formula": "BaSn5", "space_group": "P6/mmm", "property": "sound speeds, the Debye temperature, and rough estimates of the thermal conductivity", "method": {"name": "Christoffel's equation for sound, starting from the crystal as relaxed in optB86b-vdW", "program": "VASP 6.6.1", "run_in": "optB86b-vdW", "by_quantity": ["Debye temperature, longitudinal speed of sound, transverse speed of sound: optB86b-vdW, from the elastic constants"], "in_general": "The elastic constants, from strained cells in the ground state's own method, give the speeds and the Debye temperature. Cahill's model gives the conductivity of a glass, and Slack's formula a rough one for the crystal, with no scattering calculated and the anharmonicity guessed from Poisson's ratio. In our test on 51 measured crystals, with r²SCAN's elastic constants, Slack's was typically off by a factor of 2.6, either way. The ground state's own program gives the stresses. Our own scripts fit the elastic constants to them, and apply the published formulas."}, "structure": {"cell": {"a": 5.408, "c": 7.066}, "sites": [["Ba", "1a", 0, 0, 0], ["Sn", "1b", 0, 0, 0.5], ["Sn", "4h", "1/3", "2/3", 0.2879]], "relaxed_in": "optB86b-vdW", "starting_structure": "a calculated one from the Materials Project"}, "values": {"longitudinal_sound_speed_of_a_polycrystal_in_km/s": 3.04, "shear_sound_speed_of_a_polycrystal_in_km/s": 1.59, "Debye_mean_of_the_sound_speeds_in_km/s": 1.75, "highest_sound_speed_in_any_direction_in_km/s": 3.18, "lowest_sound_speed_in_any_direction_in_km/s": 1.25, "acoustic_impedance_of_a_polycrystal_in_MRayl": 20.6, "Debye_temperature_from_the_elastic_constants_in_K": 168, "least_lattice_thermal_conductivity_at_300_K_by_Cahill's_model_in_W/(m_K)": 0.35, "lattice_thermal_conductivity_at_300_K_by_Slack's_formula_in_W/(m_K)": null}, "notes_on_the_results": {"notes": ["Sound, from the elastic constants by VASP's optB86b-vdW: in a polycrystal 3.04 km/s lengthwise and 1.59 in shear, from a bulk modulus of 39.7 GPa, a shear modulus of 17.1 GPa and a density of 6.78 g/cm³. Its acoustic impedance is 20.6 MRayl.", "The three waves' speeds in km/s are 3.18, 1.76 and 1.25 along a; 3.11, 1.76 and 1.76 along c. Over all directions they range from 1.25 to 3.18.", "Debye temperature: 168 K, from a mean speed of 1.75 km/s, which is over the single crystal's directions and weights the slowest waves most.", "Cahill's model gives 0.35 W/(m K) at 300 K for the conductivity that its lattice would have as a glass, which is roughly the least that it could have.", "In optB86b-vdW it is a metal, whose electrons carry and scatter heat, so Slack's estimate is left out."]}, "run_times": {"this_calculation": ["The learned potential PET-OMat, finite-difference Hessian to precondition DFT's relaxation, 4 runs (6 atoms): 11 to 13 s each on 4 vCPUs (AMD EPYC), summing to 48 s.", "VASP, optB86b-vdW relaxation in a fixed cell for the elastic constants, 4 runs (6 atoms, 1,690 k-points): from 8.9 min (4 steps) to 39 min (5 steps) on 16 vCPUs (AMD EPYC), summing to 94 min.", "Together these used 25 vCPU-hours."]}}